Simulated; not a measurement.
{"formula": "Ba2Sr6IrPd", "space_group": "Fm-3m", "property": "magnetic ground state among collinear orders", "method": {"name": "r²SCAN", "program": "dft", "known_error": "On metals with no moment on V to Ni or in an f shell in our tests, it told rightly whether a magnet has a net moment or is an antiferromagnet in 4 of 7, gave moments to 7 of 18 that have no magnetic order, and made weak magnets' moments several times too large. Its competing phases and elements may have used any of our builds. Put on one zero, their energies agreed within 0.13 meV per atom in nine of ten, but about one magnetic run in fifty ended in another state."}, "notes": ["The moments are spins alone, and a site's is that within a sphere whose radius is about 0.4 of its atom's shortest bond.", "The values with spin–orbit coupling rest on a further run, with no atom moved and the spins started along c. All the others leave it out."], "caution": "Some of these results are doubtful; see the notes after them.", "values": {"magnetic_order": "ferromagnetic", "kind_of_order_is_decided_in_this_method": false, "net_moment_μB_per_formula_unit": 1.61, "magnetisation_T": 0.041, "site_moments_μB": {"Ba": 0.19, "Ir": 0.16, "Pd": 0.07}, "spin_polarisation_at_fermi_level_percent": -53, "with_spin_orbit": {"sizes_of_spin_moments_μB": {"Ba": 0.16}, "net_spin_moment_μB_per_formula_unit": 1.33}, "without_it_on_the_same_k_points": {"sizes_of_spin_moments_μB": {"Ba": 0.15}, "net_spin_moment_μB_per_formula_unit": 1.27}}, "structure": {"cell": {"a": 12.201}, "sites": [["Ba", "8c", 0.25, 0.25, 0.25], ["Sr", "24e", 0.2445, 0, 0], ["Ir", "4a", 0, 0, 0], ["Pd", "4b", 0.5, 0.5, 0.5]], "relaxed_in": "r²SCAN", "starting_structure": "a calculated one from the Alexandria database"}, "ground_state": {"method": "r²SCAN", "program": "dft", "energy_above_hull_meV_per_atom": 58}, "notes_on_the_results": {"notes": ["By their coarse meshes of k-points, the list's energies can be several meV off.", "The polarisation is averaged over about 0.1 eV, and is negative since it favours the minority spin.", "The magnetic order is undecided, since a rougher run with opposed spins, which are slight within the atomic spheres, ended near or below parallel spins and wasn't followed up. The values are for the lowest of the other states. DFT often gives a metal weak moments that the real one lacks, so this one's may not be real.", "This is the lowest state, but for one that is told of below, found from four collinear starts. The list's distances and energies, per Ir, are from rougher runs with fewer k-points, on the structure relaxed from parallel spins. With the two compared states relaxed and with the full k-points, the best other state lies 46 meV per Ir higher. Most of the moment lies outside the spheres of the atoms that count as magnetic, so these energies aren't couplings between those atoms' spins. One rougher run, whose opposed spins are slight within the atomic spheres, ended 15.5 meV per Ir below parallel spins, and isn't counted among the other states. So parallel spins may lead by less or not at all."]}}